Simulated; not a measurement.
{"step": "Mo((CH3)3CN)2(N(CH3)2)2* → Mo((CH3)3CN)2(N(CH3)2)* + N(CH3)2*", "face": "Mo(111)", "about": "Part of a network of reactions for the thermal atomic layer deposition of Mo on itself. The slab was cut from the crystal at rev-vdW-DF2's lattice (a = 3.149 Å), and is 9.7 Å thick, with its lowest 50% of atoms held. In rev-vdW-DF2 its surface energy is 8% above that of the lowest face that was tried, (110). In rev-vdW-DF2's tests of this slab with Cl, CO and an adatom, a finer k-mesh than the energies' moved an energy of adsorption by up to 0.03 eV (1.5%), a wider cell (where the site was the same) by 0.010 eV (0.6%), and more held layers by 0.06 eV (3.7%), where the percentages are of those energies' mean size.", "method": "Plane-wave PAW DFT in our DFT code. rev-vdW-DF2 made the structures and vibrations, from starts that learned potentials proposed, and r²SCAN+rVV10, optB88-vdW and RPBE are single points on those structures. optB88-vdW is close kin to rev-vdW-DF2, so their agreement shows little, and RPBE has no dispersion, so it binds large fragments too weakly. A star marks what is adsorbed. Each fragment is alone in its cell on a clean face, where a film that grows is crowded and rough. Energies are electronic, with no zero-point energy unless they say so. The slab is Mo108, with its lowest 54 atoms held, in a cell of 1.55 nm² by 27.5 Å, with a dipole correction. Its k-mesh is 2×2 shifted for structures and 2×2 shifted for energies, which are extrapolated from a Gaussian smearing of 0.2 eV. Each energy had a search for lower electronic states. rev-vdW-DF2's also tested for a magnet, and the other methods have spin only where it found one. Wavenumbers are with the slab held still, so by the reduced mass the stretch of a bond to one of its atoms is too low, by up to about half where that atom is much the lighter. Reactants and products are each at their lowest found, and apart, from runs that aren't among those timed here. For a metal complex that any cycle doses, a whole silane, H2, O2, O3 and N2O, that is only among the forms in which it lands from the gas. Free molecules and solids were relaxed in rev-vdW-DF2 too, in cells and meshes of their own, and each method has one cutoff for them and the slab. Atoms count as bonded within 1.22 times the sum of their covalent radii plus 0.1 Å, and hollows of different stacking aren't told apart.", "search": "The learned potential PET-MAD began 18 scans and 40 guesses with the bonds half made, and refined the lowest, which it also tried at 24 other places. Another learned potential climbed from 32 copies of the lowest tops. DFT tried 2 of the lowest paths, and a lower one may exist. Moves between sites and conformers are taken to be faster than the step. One calculator jumped between all these structures, which is the likely cause of any warning on its trajectory's energy.", "known_errors": ["Against 15 barriers of small molecules on Ru, Rh, Ir and NiAl, derived from measurements (three are those of functionals that match molecular beams, one of them RPBE), the mean absolute error was 0.41 eV (46% of the mean size) in rev-vdW-DF2, 0.50 (55%) in r²SCAN+rVV10, 0.35 (39%) in optB88-vdW and 0.16 (18%) in RPBE. On average rev-vdW-DF2 put the 7 from the gas 0.56 eV (77%) too low, the 5 splittings on the surface 0.29 eV (31%) too low and the 3 recombinations 0.28 eV (22%) too high. In rev-vdW-DF2, 29 differences between them of over 0.2 eV (0.87 on average) were 58% off, and 86% had the right sign. So rev-vdW-DF2 missed our pass mark (0.2 eV and 25%, with differences under 50% off and 85% right in sign). RPBE met it. Trends between faces are barely tested. No measured case had a halogen, a precursor or a large ligand, or was on Mo or a silicide.", "In all 26 whole reactions that were checked against tabulated enthalpies (of metal halides, carbonyls and RuO₄), all four methods put the way from the gaseous precursor to the film too far uphill, by a mean 1.6 to 1.9 eV a molecule (47% to 57% of the mean size). Their spread doesn't show this error, and how it's shared among the steps is unknown.", "A random 162 steps were searched again on PET-MAD alone, about three times as hard and from another seed. In rev-vdW-DF2 its top was over 0.1 eV lower (about 14% of a typical barrier) in 24, and that much higher in 11. Only 10 of the lower ones were converged saddles that lead to the products, and those were at most 0.5 eV lower.", "As a test of the program alone, VASP made r²SCAN+rVV10 single points on the same structures for 1099 steps of smaller fragments without spin. Its barriers differed from our DFT code's by a mean 0.004 eV (0.6% of their mean size), and by at most 0.03."], "outcome": "The top is a saddle that was converged on DFT's forces, with a negative curvature along its mode. DFT relaxations from its two sides gave the structures before and after it. Those could stop at 0.05 eV/Å, so either may be a shelf and no true minimum.", "top_above_the_reactants_eV": {"rev-vdW-DF2": 0.18, "r²SCAN+rVV10": 0.23, "optB88-vdW": 0.11, "RPBE": 0.02, "range": "0.21 eV, 156% of their mean size (0.12 eV without RPBE)"}, "top_above_the_free_molecule_eV": {"rev-vdW-DF2": -4.6, "r²SCAN+rVV10": -5.35, "optB88-vdW": -4.57, "RPBE": -0.32, "range": "5.03 eV, 136% of their mean size (0.78 eV without RPBE)", "signs": "agree"}, "reaction_energy_eV": {"rev-vdW-DF2": -1.78, "r²SCAN+rVV10": -1.79, "optB88-vdW": -1.86, "RPBE": -2.56, "range": "0.78 eV, 39% of their mean size (0.08 eV without RPBE)", "signs": "agree"}, "rates": {"about": "By transition-state theory, at kT/h over the highest in free energy of the top and the two sides, with no tunnelling, diffusion or count of equivalent paths. Where two fragments meet, a constant is per site, and is to be multiplied by both coverages. The adsorbate's atoms vibrate harmonically on a rigid slab, with imaginary modes and those under 50 cm⁻¹ raised to that, which understates the entropy of what is loosely bound.", "°C": [200, 300, 400], "forward": {"rev-vdW-DF2_zero_point_change_to_the_top_eV": 0.04, "rev-vdW-DF2_prefactor_over_the_top_at_300_°C_per_s": "7.7e+12", "log10_rate_constant_per_s": {"rev-vdW-DF2": [10.6, 11.0, 11.3], "r²SCAN+rVV10": [10.0, 10.5, 10.9], "optB88-vdW": [11.3, 11.6, 11.8], "RPBE": [12.3, 12.4, 12.5], "range": [2.3, 1.9, 1.6], "range_without_RPBE": [1.3, 1.1, 0.9]}}, "backward": {"rev-vdW-DF2_zero_point_change_to_the_top_eV": 0.05, "rev-vdW-DF2_prefactor_over_the_top_at_300_°C_per_s": "2.1e+11", "log10_rate_constant_per_s": {"rev-vdW-DF2": [-9.9, -6.3, -3.7], "r²SCAN+rVV10": [-10.6, -6.8, -4.2], "optB88-vdW": [-10.1, -6.4, -3.8], "RPBE": [-16.7, -11.8, -8.4], "range": [6.8, 5.5, 4.7], "range_without_RPBE": [0.7, 0.5, 0.5]}}, "from_the_gas": {"about": "Of an ideal gas that is trapped at every collision, and then either leaves or takes this step, on 15 sites a nm².", "collisions_per_site_and_s_at_10_Pa": [4500.0, 4100.0, 3700.0], "log10_chance_per_collision": {"rev-vdW-DF2": [0.0, 0.0, 0.0], "r²SCAN+rVV10": [0.0, 0.0, 0.0], "optB88-vdW": [0.0, 0.0, 0.0], "RPBE": [-8.0, -8.6, -9.0], "range": [8.0, 8.6, 9.0], "range_without_RPBE": [0.0, 0.0, 0.0]}}}, "in_rev-vdW-DF2": {"apart": {"Mo((CH3)3CN)2(N(CH3)2)2*": "Mo to 7 Mo; N to 2 Mo (×2); C to 1 Mo (×2); H to 1 Mo (×2); N to 1 Mo (×2)", "Mo((CH3)3CN)2(N(CH3)2)*": "Mo to 7 Mo; N to 2 Mo; N to 1 Mo (×2)", "N(CH3)2*": "N to 2 Mo"}, "along_the_path": {"before": {"eV_against_the_top_on_the_structures_mesh": -0.04, "parting_Mo1–N34_Å": 2.28, "bonded": "Mo to 7 Mo; C to 1 Mo (×2); H to 1 Mo; N to 2 Mo (×2); N to 1 Mo (×2)"}, "top": {"eV_against_the_top_on_the_structures_mesh": 0.0, "parting_Mo1–N34_Å": 2.62, "bonded": "Mo to 7 Mo; C to 1 Mo (×2); H to 1 Mo; N to 2 Mo (×2); N to 1 Mo (×2)"}, "after": {"eV_against_the_top_on_the_structures_mesh": -1.47, "parting_Mo1–N34_Å": 4.59, "bonded": "Mo to 7 Mo; C to 1 Mo (×3); H to 1 Mo; N to 2 Mo (×3); N to 1 Mo"}}, "at_the_top": {"bonds_to_the_slab_Å": {"Mo1–Mo(s)": [2.69, 2.73, 2.91, 2.93, 3.13, 3.13, 3.29], "C7–Mo(s)": [2.6], "H10–Mo(s)": [2.12], "N15–Mo(s)": [2.12, 2.12], "C16–Mo(s)": [2.67], "N29–Mo(s)": [2.09, 2.1], "N34–Mo(s)": [2.08], "N43–Mo(s)": [2.15]}, "own_bonds_Å": {"C2–C6": 1.54, "C6–C7": 1.54, "C6–C11": 1.56, "Mo1–N15": 2.2, "C6–N15": 1.51, "C16–C20": 1.56, "C20–C21": 1.54, "C20–C25": 1.54, "Mo1–N29": 2.28, "C20–N29": 1.51, "Mo1–N34": 2.62, "C30–N34": 1.48, "N34–C35": 1.48, "Mo1–N43": 2.26, "C39–N43": 1.48, "N43–C44": 1.47}, "bader_charge_e": -2.05, "bader_charges_e": {"Mo1": 0.95, "C2": -0.01, "C6": 0.33, "C7": -0.06, "C11": 0.01, "N15": -1.18, "C16": -0.07, "C20": 0.33, "C21": 0.02, "C25": -0.01, "N29": -1.17, "C30": 0.29, "N34": -1.08, "C35": 0.31, "C39": 0.29, "N43": -1.11, "C44": 0.31}, "work_function_eV": {"clean": 4.27, "with_it": 3.22}, "d_band_centre_of_the_bonded_atoms_when_clean_eV": -0.15, "largest_move_of_a_slab_atom_Å": 0.24, "wavenumbers_cm-1": "91i 54 73 86 87 96 115 119 132 138 143 150 163 165 174 180 185 202 205 213 221 226 231 240 249 255 257 270 281 290 305 334 352 357 365 404 425 435 447 449 478 483 488 504 520 533 540 553 562 750 758 833 841 878 881 882 894 902 923 958 967 969 971 993 996 998 1020 1050 1060 1088 1099 1107 1116 1116 1117 1159 1166 1173 1176 1180 1190 1281 1290 1327 1329 1355 1362 1365 1368 1382 1390 1396 1400 1402 1411 1414 1418 1420 1422 1426 1428 1430 1437 1438 1443 1445 1456 1463 1464 1504 1521 2636 2691 2831 2837 2844 2867 2869 2873 2875 2880 2914 2915 2919 2932 2934 2946 2955 2958 2977 2984 2995 3002 3031 3032 3035 3043 3072 3078 3135 3190", "structure_Å": "Mo1 0.00 0.00 1.29; C2 -1.55 -3.70 2.80; H3 -2.14 -4.24 3.57; H4 -1.63 -4.26 1.85; H5 -0.51 -3.70 3.14; C6 -2.10 -2.28 2.65; C7 -3.62 -2.48 2.45; H8 -4.13 -1.57 2.05; H9 -4.12 -2.73 3.40; H10 -3.76 -3.40 1.81; C11 -1.82 -1.52 3.98; H12 -1.37 -2.19 4.72; H13 -1.13 -0.68 3.82; H14 -2.74 -1.12 4.42; N15 -1.50 -1.60 1.44; C16 3.78 -2.10 2.53; H17 4.33 -3.05 2.36; H18 4.18 -1.70 3.48; H19 4.06 -1.34 1.76; C20 2.24 -2.35 2.55; C21 1.62 -1.91 3.89; H22 2.27 -2.22 4.73; H23 0.65 -2.39 4.04; H24 1.47 -0.83 3.95; C25 2.08 -3.88 2.47; H26 2.49 -4.34 3.39; H27 2.65 -4.27 1.61; H28 1.04 -4.20 2.36; N29 1.55 -1.66 1.40; C30 -3.08 0.96 2.81; H31 -3.26 -0.04 2.41; H32 -3.99 1.57 2.62; H33 -2.94 0.90 3.90; N34 -1.90 1.57 2.16; C35 -1.82 2.92 2.76; H36 -1.23 3.60 2.15; H37 -2.84 3.35 2.81; H38 -1.42 2.88 3.79; C39 2.76 0.96 2.90; H40 3.56 1.71 2.80; H41 3.13 0.01 2.54; H42 2.53 0.87 3.98; N43 1.57 1.38 2.14; C44 1.22 2.69 2.70; H45 0.52 3.21 2.04; H46 0.77 2.59 3.71; H47 2.12 3.32 2.79; Mo(s) 0.00 0.05 -1.44; Mo(s) 2.24 -1.22 -0.53; Mo(s) -0.01 2.62 -0.71; Mo(s) -2.24 -1.23 -0.52; Mo(s) 0.00 -2.48 0.24; Mo(s) -2.24 1.45 0.12; Mo(s) 2.25 1.45 0.11; Mo(s) -4.60 -2.56 0.05; Mo(s) 4.61 -2.57 0.04"}}, "notes": ["Whatever has over nine atoms other than H is in a wider cell than the rest. Each energy is taken against its own cell's clean slab."], "run_times": ["a search for a fragment's poses with the learned potential PET-MAD (155 atoms): 8,949 s on 16 vCPUs (Intel Xeon).", "a search for a step's saddles with the learned potential PET-MAD (155 atoms): 1,730 s on 16 vCPUs (Intel Xeon).", "rev-vdW-DF2 search for a saddle and its ends in our DFT code, with the learned potential PET-MAD choosing the steps (155 atoms): 2,212 s on 16 vCPUs (AMD EPYC).", "rev-vdW-DF2 relaxation of a slab in our DFT code (108 atoms): 110 s on 16 vCPUs (AMD EPYC).", "rev-vdW-DF2 single point on a slab in our DFT code, with a search for lower electronic states, 3 runs (108 to 155 atoms): 54 to 828 s each on 16 vCPUs (AMD EPYC).", "r²SCAN+rVV10 single point on a slab in our DFT code, with a search for lower electronic states, 2 runs (108 to 155 atoms): 330 to 383 s each on 16 vCPUs (AMD EPYC, Intel Xeon).", "optB88-vdW single point on a slab in our DFT code, with a search for lower electronic states, 2 runs (108 to 155 atoms): 64 to 158 s each on 16 vCPUs (AMD EPYC, Intel Xeon).", "RPBE single point on a slab in our DFT code, with a search for lower electronic states, 2 runs (108 to 155 atoms): 70 to 450 s each on 16 vCPUs (AMD EPYC, Intel Xeon).", "searches for saddles and their ends with a learned potential, and not DFT (155 atoms): 38 s on one shared H100.", "rev-vdW-DF2 force constants of an adsorbate by finite differences in our DFT code, 8 runs (155 atoms): 1,514 to 5,221 s each on 16 vCPUs (AMD EPYC, Intel Xeon)."]}